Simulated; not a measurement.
{"property": "adsorption energy", "adsorbate": "O2", "adsorbate_name": "oxygen", "adsorbate_formula": "O2", "surface": "bare RuO₂(110)", "series": ["Adsorption of oxidants on bare RuO₂(110), changing the oxidant", "Adsorption of O2 on the bare (110) faces of rutile oxides, changing the metal"], "definition": "The energy of the slab with one adsorbate, less those of the relaxed clean slab and the free adsorbate, so that a negative one means binding. It has no zero-point, thermal or spin–orbit term.", "method": "Plane-wave PAW DFT, with a dipole correction and Gaussian smearing of 0.2 eV, extrapolated to none. r²SCAN+rVV10 relaxed the slabs at a cutoff of 570 eV with a shifted 2×2 mesh, and their energies are single points with a Γ-centred 3×3 mesh. rev-vdW-DF2, vdW-DF2 and RPBE each relaxed the lowest structure and its references again, with no search of its own (so a looser form may be lower in it) and with the slab scaled to its own lattice, at 510 eV (570 for vdW-DF2). The free adsorbate is in a box, at Γ with 0.01 eV of smearing. The DFT code's cutoffs are the middle of a smooth edge, and its single points have its search for lower electronic states. Its runs with the adsorbate are spin-polarised, with a free moment.", "slab": "The slab was cut from the bulk crystal, with 3 trilayers. The lowest is held at the bulk's places. Its cell has 72 O and 36 Ru, and one adsorbate on one side, which is 0.85 per nm².", "search": "The learned potential PET-MAD with D3 and another learned potential proposed poses from 208 starts and 24 further moves. DFT took a few steps in 10 trials, and went on to relax 2. The search was for the whole molecule, and didn't look for its reactions, whose products may lie much lower. Starts were put in contact, so a barrier may lie between the gas and a structure here.", "known_errors": "Against 5 measured energies of small molecules on RuO₂, IrO₂ and TiN, r²SCAN+rVV10 failed our check. It missed them by 0.47 eV on average (41% of their mean), mostly binding too strongly. The other methods' errors in the energies were 31% in rev-vdW-DF2, 17% in vdW-DF2 and 36% in RPBE. Against the RPA on its own structures, on Cu, Ru, Mo and TiN, r²SCAN+rVV10 bound molecules more strongly by 0.42 eV on average (44%, in 38 cases), and atoms and radicals by 0.45 eV (12%, in 17). rev-vdW-DF2 did so by 21% and 13%. In 70 random cases, two searches that were at least as thorough as this one differed by over 0.05 eV in five (by up to 1.2 eV, or about 50%), and in a sixth only one of them found a minimum with the molecule whole. So a lower structure is missed in a few per cent or more. In 25 cases, 1.3 to 2 times the area moved the energy by 0.02 eV on average (1%), and 0.19 at most. On ten metallic faces two more held layers moved CO's and O's energies by 0.06 eV on average (2%), and by 0.13 at most.", "notes": ["This slab's lowest state is magnetic in r²SCAN+rVV10, and more weakly so in RPBE, which wasn't checked against a measurement.", "That magnetism lowers the clean slab by 2.4 eV in r²SCAN+rVV10, which is probably much exaggerated."], "adsorption_energy_eV": {"r²SCAN+rVV10": -1.22, "rev-vdW-DF2": -1.48, "vdW-DF2": -1.09, "RPBE": -0.57}, "agreement": "The 4 functionals agree on the sign. They span 0.91 eV, or 75% of r²SCAN+rVV10's value.", "log10_of_the_desorption_rate_per_s": {"about": "Only an estimate, which takes the binding energy for the barrier. Its prefactor of 1e15 per second is assumed, and could be off by two or three powers of ten. Each 0.1 eV of error in the energy is about another, and r²SCAN+rVV10 mostly binds too strongly, so the true rate is probably higher, and may lie outside the range. A reaction may come first.", "150 °C": {"r²SCAN+rVV10": 0, "range_over_the_functionals": [-3, 8]}, "300 °C": {"r²SCAN+rVV10": 4, "range_over_the_functionals": [2, 10]}}, "in_r²SCAN+rVV10": {"geometry": {"about": "A bond here is a distance within 0.4 Å of the sum of two covalent radii, or 0.3 Å with H.", "binding": "2 of its O are each bonded to 1 Ru of the surface.", "bonds_to_the_surface": {"adsorbate O to surface Ru (which had 5 O among its neighbours)": {"ang": [2.07, 2.07], "bond_index_ICOBI": [0.47, 0.47]}}, "height_of_its_lowest_O_over_the_outermost_O_ang": 0.65, "its_most_changed_bonds_free_and_adsorbed_ang": {"O–O": [[1.205, 1.308]]}, "largest_move_in_the_slab_but_for_H_ang": {"O": 0.28}, "shortest_distance_to_its_periodic_images_ang": 10.2}, "parts_of_the_energy_eV": {"straining_the_slab": 0.75, "straining_the_adsorbate": 0.33, "joining_the_two_in_those_shapes": -2.3}, "rVV10's_term_within_the_whole_eV": -0.22, "bader_charges_e": {"net_on_the_adsorbate's_atoms": -0.51, "at_its_closest_bonds_before_and_after": {"adsorbate O": [0.0, -0.26], "surface Ru (which had 5 O among its neighbours)": [1.74, 1.85]}}, "dipole_of_the_free_adsorbate_debye": 0.0, "work_function_clean_and_covered_eV": [5.68, 6.05], "d_band_centre_of_the_clean_site_from_the_fermi_level_eV": {"Ru": -1.33}, "moments_muB": {"free_adsorbate": 2.0, "clean_slab": 10.1, "slab_with_the_adsorbate": 10.39, "of_which_on_the_adsorbate_by_hirshfeld": 0.62, "sum_of_the_slab's_atoms'_sizes_clean_and_covered": [43.8, 44.6]}, "vibrations": {"about": "Harmonic and unscaled. The slab is fixed but for atoms bonded to the adsorbate (unless 6.5 or more times as heavy as their partner), so some modes are partly the slab's. The zero-point change is with all of it fixed. The adsorbed list has only modes with over 12% of their kinetic energy on the adsorbate. Modes against the surface are rough, and those under 100 cm⁻¹ aren't listed.", "free_per_cm": [1627], "adsorbed_per_cm": [1049, 579, 364, 330, 322, 173, 154], "change_of_zero_point_energy_on_adsorption_eV": 0.06}, "structure": {"about": "In Å, from the slab's nearest atom, with z along the outward normal.", "cell_ang": [[11.253, 0.0, 0.0], [-4.165, 10.454, 0.0], [0.0, 0.0, 26.0]], "adsorbate": ["O -0.69 0.47 1.90", "O -1.77 1.20 1.90"], "nearest_atoms_of_the_slab": ["Ru 0.00 0.00 0.00", "Ru -2.46 1.67 0.00", "O -1.94 -0.21 -0.17", "O -0.52 1.88 -0.17", "O 1.99 0.11 0.15", "O 0.63 -1.89 0.15", "O -4.45 1.56 0.16", "O -3.09 3.55 0.16", "O 1.82 2.58 1.24", "O -1.73 -2.64 1.24", "O -4.28 -0.92 1.24", "O -0.73 4.31 1.24", "Ru -3.01 -1.80 0.10", "Ru 0.55 3.46 0.10"]}}, "as_the_other_functionals_relaxed_it": {"rev-vdW-DF2": {"lattice_longer_by_percent": 0.6, "bond_from_its_O_to_Ru_ang": 2.01}, "vdW-DF2": {"lattice_longer_by_percent": 3.1, "bond_from_its_O_to_Ru_ang": 2.08}, "RPBE": {"lattice_longer_by_percent": 1.7, "bond_from_its_O_to_Ru_ang": 2.05}}, "orbital_levels_from_the_vacuum_eV": {"about": "An empty level within 1.2 eV of the vacuum is left out.", "r²SCAN+rVV10": {"free_adsorbate": {"highest_filled": -7.38, "lowest_empty": -3.94}}}, "runs_below": "They are those on the slab with its adsorbate, and any that ran out of memory. The references' had like inputs, and are left out with their warnings. The first steps were stopped after six on purpose, which the DFT code can call a failure.", "run_times": ["relaxations with a learned potential, and not DFT (110 atoms): 9 s on one shared H100.", "search for poses with the learned potential PET-MAD-S 1.6.0 and D3 (110 atoms): 984 s on 16 vCPUs (AMD EPYC).", "r²SCAN+rVV10 first steps from several poses in the DFT code, 3 runs (110 atoms): 1,282 to 2,329 s each on 8 vCPUs (AMD EPYC, Intel Xeon).", "r²SCAN+rVV10 relaxation (110 atoms): 442 s on 8 vCPUs (AMD EPYC).", "run in the DFT code that needed more memory, 2 runs: 379 to 1,274 s each on 8 vCPUs (AMD EPYC, Intel Xeon).", "r²SCAN+rVV10 forces at displaced structures, for vibrations, in the DFT code (110 atoms): 2,391 s on 16 vCPUs (AMD EPYC).", "r²SCAN+rVV10 single point (110 atoms): 1,089 s on 16 vCPUs (AMD EPYC).", "rev-vdW-DF2 relaxation (110 atoms): 720 s on 8 vCPUs (Intel Xeon).", "rev-vdW-DF2 single point (110 atoms): 409 s on 16 vCPUs (AMD EPYC).", "vdW-DF2 relaxation (110 atoms): 295 s on 16 vCPUs (AMD EPYC).", "vdW-DF2 single point (110 atoms): 847 s on 16 vCPUs (AMD EPYC).", "RPBE relaxation (110 atoms): 397 s on 8 vCPUs (Intel Xeon).", "RPBE single point (110 atoms): 519 s on 16 vCPUs (AMD EPYC)."]}